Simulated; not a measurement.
{"formula": "CrCo2Zn", "space_group": "P4/mmm", "property": "magnetic ordering temperature, exchange couplings and magnons", "method": {"name": "r²SCAN linear response, with a classical Monte Carlo", "program": "The DFT code and UppASD 6.0.2"}, "notes": ["The spins are turned slightly, with all the electrons free to relax, and the energy is mapped on E = −Σ J e·e over pairs of unit vectors, so a positive J favours parallel spins.", "The model leaves out anisotropy, which can hold a collinear order against a small gain.", "The Curie–Weiss temperature is much rougher than an ordering temperature, and can have the wrong sign where couplings compete.", "A coupling's neighbours are the number of such pairs that an atom of its first site has, on average.", "The remaining notes are on the crystal's structure and ground state.", "r²SCAN puts the magnetic metals Cr, Fe and Co too low in energy beside many of their compounds, so one that has been made can seem unstable, most of all where that element is among its competing phases.", "r²SCAN can give a metal moments that are too large, or that the real one lacks, and can choose the wrong order."], "caution": "Some of these results are doubtful; see the notes after them.", "values": {"neel_temperature_K": null, "mean_field_temperature_K": null, "curie_weiss_temperature_K": -593, "model_keeps_the_order": false, "magnon_bandwidth_meV": null, "mean_spins_with_what_they_induce_μB": {"Cr": 1.85, "Co": 1.35}, "chief_couplings": [{"pair": "Cr–Co", "distance_Å": 2.45, "neighbours": 4, "spins": "parallel", "J_meV": 26.7}, {"pair": "Cr–Co", "distance_Å": 2.45, "neighbours": 4, "spins": "opposed", "J_meV": 12.1}, {"pair": "Cr–Co", "distance_Å": 4.6, "neighbours": 16, "spins": "half opposed", "J_meV": -6.5}, {"pair": "Cr–Cr", "distance_Å": 2.76, "neighbours": 4, "spins": "opposed", "J_meV": -38.6}, {"pair": "Cr–Cr", "distance_Å": 3.9, "neighbours": 2, "spins": "parallel", "J_meV": -35.8}, {"pair": "Cr–Cr", "distance_Å": 3.9, "neighbours": 2, "spins": "parallel", "J_meV": -21.8}, {"pair": "Co–Co", "distance_Å": 2.76, "neighbours": 4, "spins": "opposed", "J_meV": -21.7}, {"pair": "Co–Co", "distance_Å": 2.97, "neighbours": 1, "spins": "parallel", "J_meV": 4.6}, {"pair": "Co–Co", "distance_Å": 3.22, "neighbours": 1, "spins": "parallel", "J_meV": 18.8}, {"pair": "Co–Co", "distance_Å": 4.05, "neighbours": 4, "spins": "opposed", "J_meV": -6.1}, {"pair": "Co–Co", "distance_Å": 4.9, "neighbours": 2, "spins": "parallel", "J_meV": -8.5}, {"pair": "Co–Co", "distance_Å": 4.9, "neighbours": 2, "spins": "parallel", "J_meV": 0.4}]}, "structure": {"cell": {"a": 2.755, "c": 6.186}, "sites": [["Cr", "1a", 0, 0, 0], ["Co", "2h", 0.5, 0.5, 0.2397], ["Zn", "1b", 0, 0, 0.5]], "relaxed_in": "r²SCAN", "starting_structure": "a calculated one from the Alexandria database"}, "ground_state": {"method": "r²SCAN", "program": "dft", "energy_above_hull_meV_per_atom": 163, "magnetic_order": "antiferromagnetic", "kind_of_order_is_decided_in_this_method": null}, "notes_on_the_results": {"notes": ["With all its spins parallel, the crystal lies 16 meV per spin above this order in r²SCAN, which is far less than in the model. So its spins don't follow the model, and none of these values can be relied on.", "In this calculation it is a metal.", "All of one atom's couplings add up to: Cr +107, Co +151 meV. In such a sum each counts as positive where it favours this order. The model fades them out between 12 and 24 Å, and each sum is of the faded ones, though the chief couplings are given whole. Pairs that the crystal's symmetry relates have different couplings in this order, which no Heisenberg model on a rigid lattice would give. One cause may be that the order strains the cell, so that the pairs' lengths differ from those listed by up to 0.03 Å. The couplings are therefore averaged, and then add up to: Cr +40.7, Co +118 meV. In the model, parallel spins lie 112 meV per spin above this order, with the structure held.", "Cooled in UppASD, the model ends in a spiral or canted state, 19 meV per spin below this order. That gain is 29.0% of the cooled state's energy. In that state the Cr–Co pairs at 2.45 Å that are opposed in this order have a mean cosine of +1.00, and the Cr–Co pairs at 2.45 Å that are parallel in this order have a mean cosine of −0.38. That is for the averaged couplings. With those that were calculated, a small turn lowers this order's energy markedly, so a canted state or another order may lie lower.", "In a classical Monte Carlo (UppASD) the cooled state orders at 223 K, against 506 K in mean field. Since that state isn't the collinear order that was calculated, neither of its temperatures is given as a value. Couplings from small turns may not hold so far from the calculated order, so they suggest only that turning some spins would lower it. In one direction its order has next to no stiffness, since its layers or chains are hardly coupled or since couplings cancel, and a lone layer or chain of such spins never quite orders. So the Monte Carlo's figure is only an estimate: the temperature at which the order spreads across the finite sample that was simulated, or across one of its layers. Whether and where the real crystal orders would depend on its anisotropy and on quantum fluctuations, which are left out.", "The response is on a k-mesh of 1,000 points, with a smearing of 0.1 eV.", "A metal's distant couplings converge slowly. In our test on 142 metals of up to 16 atoms, by the force theorem, a k-mesh 1.5 times as fine, with the couplings faded out by 36 Å, changed the mean-field temperature by a median 1%. It changed those stiffnesses and magnon speeds that we would give as values by a median 3%, and one in ten by over 14%, and it reversed the order's stability against small turns in 9 of the metals.", "The remaining notes are on the crystal's structure and ground state.", "Whether the kind of order is decided isn't given, since it didn't pass our checks.", "In its magnetic order, a distortion strains the crystal by up to 0.9%, which is averaged out in the structure that is given."]}, "run_times": {"this_property": ["r²SCAN single point (8 atoms, 150 k-points, spin-polarised, light settings): 8 s on 4 vCPUs (AMD EPYC).", "r²SCAN single point with exchange couplings (8 atoms, 1,000 k-points, spin-polarised): 8.5 min on 16 vCPUs (Intel Xeon).", "UppASD, classical Heisenberg Monte Carlo temperature scan with the model's ground state (6 spins and 11,182 couplings per cell, supercells of some thousands of spins): 19 min on 4 vCPUs (Intel Xeon).", "Together these used 3.6 vCPU-hours."]}}